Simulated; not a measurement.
{"formula": "Be2C", "space_group": "Fm-3m", "property": "point defect", "of": {"defect": "Be vacancy"}, "method": {"name": "HSE06 supercell at one k-point, with the atoms held where r²SCAN left them after a search in PBEsol, and corrected for its size", "program": "VASP 6.6.1, with our DFT code for the band gap and the permittivities, and pydefect 0.10.1 for the correction"}, "notes": ["At a charge of 0 or above, the vacancy's holes can bond the anions around it in many ways. So further starting structures brought those anions together, or moved one towards the empty site. The most promising new structures, if any, were also relaxed in r²SCAN, and count where it finds them clearly lower. A still lower one isn't ruled out.", "A shallow level's depth isn't the hybrid's own, since the model takes its mass and permittivity from the study in r²SCAN.", "The remaining notes are on the crystal's structure and ground state.", "The gap in r²SCAN is typically 20 to 30% too narrow, by our tests."], "caution": "Some of these results are doubtful; see the notes after them.", "values": {"host_band_gap_eV": 1.91, "stable_charges": [0, -1, -2], "transition_levels": [{"charges": "0/-1", "above_valence_band_eV": 0.05, "below_conduction_band_eV": 1.86, "kind": "shallow acceptor"}, {"charges": "-1/-2", "above_valence_band_eV": 0.19, "below_conduction_band_eV": 1.72, "kind": "shallow acceptor"}]}, "structure": {"cell": {"a": 4.321}, "sites": [["Be", "8c", 0.25, 0.25, 0.25], ["C", "4a", 0, 0, 0]], "relaxed_in": "r²SCAN", "starting_structure": "a measured one from the Crystallography Open Database"}, "ground_state": {"method": "r²SCAN", "program": "our DFT code", "energy_above_hull_meV_per_atom": 0, "magnetic_order": "none"}, "notes_on_the_results": {"notes": ["Charges from +4 to −2 were calculated, in a supercell of 108 atoms whose images lie 9.7 Å apart. There, at one mean-value k-point, away from Γ, VASP relaxed 18 defect structures with PBEsol, and then, with r²SCAN, the best at each charge that the defect held. A relaxation stops, often at its first step in the second functional, once it is predicted to gain under 4 meV more in the first or 8 meV in the second, and that gain is counted. One that runs out of steps may have up to 50 meV left. The size correction (after Kumagai and Oba) uses a static permittivity of 14.5.", "VASP then ran HSE06 on two of the defect's structures and on the perfect cell, with the atoms held. Those are the states that were stable in r²SCAN or might become so, and the hybrid hasn't tested any other charge. The valence-band top is the perfect cell's highest level, moved by r²SCAN's step from its k-point to the true top, and the gap of 1.9 eV is HSE06's by our DFT code.", "As the Fermi level rises through the gap, the defect's charge goes from 0 to −1, then −2. (0/−1) is shallow: no deeper state of its hole was found, and a hydrogen-like model with a calculated band mass of 0.74 free-electron masses binds it by roughly 0.048 eV. (−1/−2) is shallow: no deeper state of its hole was found, and a hydrogen-like model with a calculated band mass of 0.74 free-electron masses binds it by roughly 0.19 eV. No positive state was found to be stable in the gap.", "Counting from the valence-band top, the study from r²SCAN's energies, in the same gap, has (0/−1) shallow, about 0.048 eV from the valence-band top by a hydrogen-like model; (−1/−2) shallow, about 0.19 eV from the valence-band top by a hydrogen-like model.", "At a charge of −2, its 4 nearest C (at first 1.87 Å away) move about 0.1 Å outwards, and its 6 nearest Be (at first 2.16 Å away) move about 0.2 Å inwards.", "In HSE06 some of the charge is in a band at a charge of −1, so that state is left out.", "These further numbers aren't settled. A state at a charge of −1 isn't counted, since some of the charge is in a band. If it is counted, then by HSE06's own states, at −1 and −2, (−1/−2) lies 0.43 eV above the valence-band top. The energy of so spread a hole depends on the cell. At its one k-point, the perfect crystal's highest filled level lies 0.19 eV below the valence-band top, and the hole gains up to 0.18 eV by exchange with itself."], "on_the_method": {"known_error": "This sort of defect wasn't checked systematically, but donors' levels deeper than 0.1 eV were 0.3 eV from measured ones on average, and anion vacancies' 0.5 eV."}}, "run_times": {"this_property": ["Our DFT code, r²SCAN single point (3 atoms, 432 k-points): 4 s on 4 vCPUs (AMD EPYC).", "Our DFT code, HSE06 single point with band energies (3 atoms, 432 k-points, bands at 1 k-point): 5 s on 16 vCPUs (AMD EPYC).", "Our DFT code, r²SCAN single point with band energies (3 atoms, 10×10×10 k-mesh, bands at 4 k-points): 4 s on 4 vCPUs (AMD EPYC).", "Our DFT code, r²SCAN DFPT Γ-point phonons, permittivity and Born charges with their ground state (3 atoms, 432 k-points, further k-points of its own for the field's response): 6 s on 4 vCPUs (AMD EPYC).", "pydefect, finite-size charge corrections, 20 runs: 2 s each on 4 vCPUs, summing to 40 s.", "Its runs, timed or not, include those on the perfect crystal, and the semilocal search for the defect's structures."]}}